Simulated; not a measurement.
{"formula": "Ni5AlB2", "space_group": "Immm", "property": "plasma frequency and Fermi velocity", "method": {"name": "r²SCAN", "program": "The DFT code and BoltzTraP2 26.3.1", "known_error": "In our tests on 28 metals, its plasma frequencies missed the measured ones by 13% in the median and were mostly too high, most of all in the magnets Fe and FeSn, at 1.7 and 2.6 times the measured."}, "notes": ["BoltzTraP2 interpolated the bands from 1151 irreducible k-points. The sums over the Fermi surface are at 300 K, without spin–orbit coupling. The plasma frequency is Drude's, unscreened. All electrons are taken to have one mean free path λ, which isn't calculated. Correlations that make electrons heavier are left out."], "values": {"plasma_frequency_eV": 4.18, "rms_fermi_velocity_1e5_m_per_s": 3.99, "resistivity_times_mean_free_path_1e-16_ohm_m2": 12.6, "lowest_plasma_frequency_eV": 3.11, "highest_plasma_frequency_eV": 5.15, "resistivity_times_mean_free_path_along_best_axis_1e-16_ohm_m2": 9.47, "resistivity_times_mean_free_path_along_worst_axis_1e-16_ohm_m2": 18.8}, "structure": {"cell": {"a": 3.092, "b": 5.04, "c": 10.228}, "sites": [["Ni", "2a", 0, 0, 0], ["Ni", "8l", 0, 0.2547, 0.3477], ["Al", "2d", 0.5, 0, 0.5], ["B", "4i", 0, 0, 0.1973]], "relaxed_in": "r²SCAN", "starting_structure": "a calculated one from the Alexandria database"}, "ground_state": {"method": "r²SCAN", "program": "dft", "energy_above_hull_meV_per_atom": 86, "magnetic_order": "none"}, "notes_on_the_results": {"notes": ["The plasma frequency is 5.15 eV along c, 4.02 along a and 3.11 along b, with a root mean square of 4.18. On their own k-mesh, these sums have 0.42 states per eV and atom at the Fermi level.", "The resistivity times λ is 9.47 × 10⁻¹⁶ Ω m² along c, 12.7 along a and 18.8 along b, with a harmonic mean of 12.6."]}, "run_times": {"this_property": ["r²SCAN single point with band energies (8 atoms, 648 k-points, bands at 171 k-points): 17 s on 4 vCPUs (AMD EPYC).", "r²SCAN single point with band energies, 4 runs (8 atoms, 648 k-points): from 9 s (bands at 454 k-points) to 14 s (bands at 1,151 k-points) on 16 vCPUs, summing to 42 s.", "BoltzTraP2, band interpolation and Boltzmann transport, 3 runs (8 atoms, 4 bands): from 9 s (171 irreducible k-points) to 11 s (1,151 irreducible k-points) on 4 vCPUs (Intel Xeon), summing to 29 s.", "Together these used 14 vCPU-minutes."]}}